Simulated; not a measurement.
{"formula": "RhAsO4", "space_group": "I4_1md", "property": "Pockels effect", "method": {"name": "r²SCAN perturbation theory for χ⁽²⁾, the Raman tensors, the Born charges and the vibrations at Γ, in a clamped cell at 0 K and at low optical frequency", "program": "The DFT code, with our own scripts for combining those by Veithen, Gonze and Ghosez's formula", "known_error": "The error of these figures isn't known, since our tests against measurement counted no such run."}, "caution": "Some of these results are doubtful; see the notes after them.", "values": {"largest_r_pm_per_V": null, "largest_n3r_pm_per_V": null, "largest_n3r_over_the_permittivity_along_the_field_pm_per_V": null}, "structure": {"cell": {"a": 6.349, "c": 5.949}, "sites": [["Rh", "4a", 0, 0, 0], ["As", "4a", 0, 0, 0.4879], ["O", "8b", 0, 0.1876, 0.2619], ["O", "8b", 0, 0.1899, 0.7242]], "relaxed_in": "r²SCAN", "starting_structure": "a calculated one from the Materials Project"}, "ground_state": {"method": "r²SCAN", "program": "dft", "energy_above_hull_meV_per_atom": 0, "magnetic_order": "none"}, "notes_on_the_results": {"notes": ["This run failed a check, so its figures are only in these notes, as calculated, and aren't given as values. In r²SCAN the gap is only 0.25 eV, under our limit of 0.3 eV, below which a response of third order may be far off. In r²SCAN the least direct gap is only 0.53 eV, under our limit of 0.7 eV, below which a response of third order depends strongly on the gap, and may not be converged.", "The electrons' response keeps r²SCAN's own gap, which is about 0.3 eV on its k-mesh, though a mesh can miss the band edges. The cell is clamped, as above its acoustic resonances, so the part that a piezoelectric strain adds is left out.", "r in pm/V, with its electrons' and its ions' parts in brackets, and x, y and z along a, b and c: r₃₃ = +3.14 (+2.08, +1.06), r₁₃ = +1.14 (+1.24, −0.11), r₅₁ = +0.37 (+0.99, −0.62), and symmetry gives the rest.", "The largest coefficient for any polarisation of the light and direction of the field is 3.14 pm/V, for light polarised along c and a field along c. The clamped permittivity along that field is 12.4.", "Of that coefficient, taken as positive, the electrons give +2.08 pm/V and the ions +1.06. The ions' largest parts come from the vibrations at 500 cm⁻¹ (+2.09 pm/V, with its kinetic energy 86% on O), 620 cm⁻¹ (−0.63 pm/V, with 88% on O) and 398 cm⁻¹ (−0.39 pm/V, with 54% on As and 42% on Rh).", "The electrons' refractive index n at low frequency is 2.622 for light polarised across c and 2.939 along it. A field E changes the refractive index n by −n³rE/2.", "The product n³r reaches 79.6 pm/V, for about the same light and field as r.", "The ratio of n³r to the clamped permittivity along the field reaches 6.44 pm/V, for about the same light and field as r.", "The remaining notes are on the crystal's structure and ground state.", "In a separate calculation of its elastic constants at 0 K, a strain lowered the structure's energy, so it came out mechanically unstable. These values are for it undistorted.", "In r²SCAN, a gap as narrow as this crystal's is often half the real one, or less."]}, "run_times": {"this_property": ["r²SCAN DFPT Raman tensors and χ⁽²⁾ with their ground state (12 atoms, 5×5×5 k-mesh, 9×9×9 k-mesh for the density and further k-points of its own for the field's response): 4.3 min on 16 vCPUs (AMD EPYC).", "r²SCAN DFPT Γ-point phonons, permittivity and Born charges with their ground state (12 atoms, 7×7×7 k-mesh, further k-points of its own for the field's response): 62 s on 16 vCPUs (AMD EPYC).", "Together these used 86 vCPU-minutes."]}}